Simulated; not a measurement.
{"formula": "InSe", "space_group": "R3m", "property": "point defect", "of": {"defect": "F on Se's site", "site": ["Se", "3a", 0, 0, 0.2832]}, "method": {"name": "DD-RSH-CAM supercell at one k-point, with the atoms relaxed from where r²SCAN+rVV10 left them after a search in PBEsol, and corrected for its size, with r²SCAN+rVV10's changes of energy in a larger supercell of 128 atoms", "program": "VASP 6.6.1, with our DFT code for the band gap and the permittivities, and pydefect 0.10.1 for the correction", "known_error": "Seventeen donors' levels were 0.19 eV from measured ones on average, but the six deeper than 0.1 eV were 0.4 off and the worst 1.7; those tests had no larger supercell and no relaxation in the hybrid."}, "notes": ["Only the nearest neighbours are listed, so longer bonds may be left out. An element's sites are numbered in the order in which the structure lists them."], "caution": "Some of these results are doubtful; see the notes after them.", "structure": {"cell": {"a": 4.019, "c": 25.252}, "sites": [["In", "3a", 0, 0, 0], ["In", "3a", 0, 0, 0.1103], ["Se", "3a", 0, 0, 0.2832], ["Se", "3a", 0, 0, 0.4938]], "relaxed_in": "r²SCAN+rVV10", "starting_structure": "a calculated one from the Materials Project"}, "values": {"host_band_gap_eV": 1.44, "stable_charges": [1, 0, -1], "transition_levels": [{"charges": "+1/0", "above_valence_band_eV": 1.05, "below_conduction_band_eV": 0.39}, {"charges": "0/-1", "above_valence_band_eV": 1.1, "below_conduction_band_eV": 0.34}], "capture_of_a_carrier": {"charge_before": 0, "captures": "hole", "zero_phonon_line_eV": 1.05, "relaxation_energy_eV": 0.67, "mean_phonon_energy_meV": 16, "huang_rhys_factor": 41.8, "classical_barrier_to_nonradiative_capture_eV": 0.05, "emission_peak_if_radiative_eV": null, "emission_width_at_300_K_eV": null}}, "ground_state": {"method": "r²SCAN+rVV10", "program": "our DFT code", "energy_above_hull_meV_per_atom": 0, "magnetic_order": "none"}, "notes_on_the_results": {"notes": ["Charges from +1 to −1 were calculated, in a supercell of 48 atoms whose images lie 11.9 Å apart. There, at one mean-value k-point, away from Γ, VASP relaxed 16 defect structures with PBEsol, and then, with r²SCAN+rVV10, the best at each charge that the defect held. A relaxation stops, often at its first step in the second functional, once it is predicted to gain under 4 meV more in the first or 8 meV in the second, and that gain is counted. One that runs out of steps may have up to 50 meV left. The size correction (after Kumagai and Oba) uses a static permittivity of 7.6 to 10.7 by axis. Each of two sites of Se had its own search through the charges. The numbers here are for the site Se1, on which the defect costs least in r²SCAN+rVV10, to within 0.05 eV, at a charge of −1.", "VASP then relaxed the perfect cell and three of the defect's structures in DD-RSH-CAM, on the same lattice but without dispersion forces. The perfect cell's atoms moved by up to 0.02 Å, which gained 0.08 eV, and the defect's structures were given the same moves beforehand. The valence-band top is the perfect cell's highest level, moved by r²SCAN's step from its k-point to the true top. The gap of 1.44 eV is DD-RSH-CAM's by our DFT code on r²SCAN's structure, less the 0.03 eV by which relaxing narrowed it at the cell's k-point. DD-RSH-CAM's share of exact exchange falls from 100% at short range to 14% at long range, which is the inverse of the crystal's electronic permittivity, and is half way between at 0.4 Å.", "With r²SCAN+rVV10, VASP also relaxed the states that are stable or nearly so in a larger supercell, of 128 atoms whose images lie 16.1 Å apart, and corrected them likewise. That changed their energies by +0.05 eV at +1, −0.03 eV at 0 and +0.07 eV at −1. DD-RSH-CAM wasn't run in that cell, and its energies at those charges are given the same changes.", "As the Fermi level rises through the gap, the defect's charge goes from +1 to 0, then −1. (+1/0) lies 1.05 eV above the valence-band top and 0.39 eV below the conduction-band bottom. (0/−1) lies 1.10 eV above the valence-band top and 0.34 eV below the conduction-band bottom.", "Counting from the valence-band top, the study from r²SCAN+rVV10's energies, in HSE06's gap of 1.1 eV, has (+1/−1) at 0.83 eV. That puts (+1/−1) 0.32 eV below HSE06's conduction-band bottom.", "At a charge of +1, it has 3 In at 2.35 Å, where Se had 3 In at 2.63 Å, and lies 0.9 Å off the site. At a charge of 0, with one unpaired electron and 55% of the atoms' spin on two In, it has 2 In at 2.14 Å, where Se had 3 In at 2.63 Å, and lies 1.0 Å off the site. At a charge of −1, it has 2 In at 2.03 to 2.27 Å, where Se had 3 In at 2.63 Å, and lies 1.1 Å off the site.", "The defect's own relaxation in DD-RSH-CAM gained 0.00 eV at +1, 0.12 eV at 0 and 0.05 eV at −1.", "At a charge of 0 the defect can capture a hole from the valence-band top, which frees 1.05 eV. The atoms then move, by 6.4 amu^½ Å in mass-weighted distance, and give 0.67 eV to phonons, so the emission peaks at 0.38 eV. Of that relaxation, 0.07 eV is the correction for the cell's size, mostly for the ions' polarisation beyond it. The motion and its forces are only those within the cell. By the forces that set off that motion, the phonons' mean energy is 16 meV, and so the Huang–Rhys factor is 42. That makes the band 0.25 eV wide at half its height in the cold, and 0.45 eV at 300 K. The two states' parabolas cross 0.05 eV up, which is the classical barrier to capture without light. Any error in DD-RSH-CAM's gap passes into these energies. Stiff modes rule the phonons' mean energy, so the Huang–Rhys factor is a lower bound. By these energies so much of what the capture frees goes to phonons that it would hardly give light, so its peak and width are only for information. This hybrid's light wasn't checked against measurement.", "The levels on the other site are only for information, and are from r²SCAN+rVV10's energies in the first supercell, counted from HSE06's valence-band top. On Se2 it costs as much in mid-gap, and has (+1/−1) at 0.80 eV.", "The charge 0 is stable by only 0.03 eV, which is within this method's error, so it may not be stable at all.", "The remaining notes are on the crystal's structure and ground state.", "At its size, the gap in r²SCAN+rVV10 is typically 20 to 40% too narrow, by our tests, and can be under half the real one."]}, "run_times": {"this_property": ["Our DFT code, r²SCAN DFPT permittivity and Born charges with their ground state (4 atoms, 242 k-points, further k-points of its own for the field's response): 69 s on 4 vCPUs (Intel Xeon Platinum 8375C).", "Our DFT code, RPA@r²SCAN dielectric matrix at one q-point with its ground state (4 atoms, 4 k-points, 1,057 empty bands, 150 eV screening cutoff): 7 s on 16 vCPUs (AMD EPYC).", "Our DFT code, DD-RSH-CAM single point (4 atoms, 196 k-points): 39 s on 16 vCPUs (AMD EPYC).", "Our DFT code, r²SCAN single point, 2 runs (4 atoms): 4 s (100 k-points) and 9 s (392 k-points) on 4 vCPUs (AMD EPYC).", "Our DFT code, r²SCAN single point with band energies, 3 runs (4 atoms): from 7 s (196 k-points, bands at 4 k-points) to 11 s (242 k-points, bands at 150 k-points) on 4 vCPUs (AMD EPYC), summing to 26 s.", "Our DFT code, HSE06 single point (4 atoms, 196 k-points): 27 s on 16 vCPUs (AMD EPYC).", "Our DFT code, r²SCAN DFPT Γ-point phonons, permittivity and Born charges with their ground state (4 atoms, 242 k-points, further k-points of its own for the field's response): 24 s on 16 vCPUs (AMD EPYC).", "pydefect, finite-size charge corrections, 20 runs: 2 to 3 s each on 4 vCPUs, summing to 46 s.", "Its runs, timed or not, include those on the perfect crystal, and the semilocal search for the defect's structures."]}}